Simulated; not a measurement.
{"formula": "Sr2Bi2O5", "space_group": "P2_1/m", "property": "point defect", "of": {"defect": "N on O's site", "site": ["O", "2e", 0.5162, 0.25, 0.7518]}, "method": {"name": "r²SCAN supercell at one k-point, searched from several starting structures in PBEsol, corrected for its size, and set against HSE06's band edges", "program": "VASP 6.6.1, with our DFT code for the band edges and the permittivity, and pydefect 0.10.1 for the correction", "known_error": "Twenty-four acceptors' levels were 0.26 eV from measured ones on average, and mostly too deep, and localised holes were up to 0.8 eV too deep; formation energies were 0.5 eV off for Schottky and Frenkel pairs, nearly all in halides, and a like calculation of neutral oxygen vacancies was 0.8 eV off."}, "notes": ["N₂ and O₂ are taken as no richer than at 1000 K and 1 bar, and all else is at 0 K."], "caution": "Some of these results are doubtful; see the notes after them.", "structure": {"cell": {"a": 7.433, "b": 6.186, "c": 7.666, "beta": 104.49}, "sites": [["Sr", "2e", 0.1058, 0.25, 0.1495], ["Sr", "2e", 0.1325, 0.25, 0.6579], ["Bi", "2e", 0.617, 0.25, 0.0364], ["Bi", "2e", 0.6333, 0.25, 0.5256], ["O", "2e", 0.5162, 0.25, 0.7518], ["O", "4f", 0.1719, 0.5106, 0.4091], ["O", "4f", 0.1865, 0.5106, 0.9276]], "relaxed_in": "r²SCAN", "starting_structure": "a calculated one from the Materials Project"}, "values": {"host_band_gap_eV": 3.21, "stable_charges": null, "transition_levels": [{"charges": "+3/+2", "above_valence_band_eV": 0.11, "below_conduction_band_eV": 3.1}, {"charges": "+2/+1", "above_valence_band_eV": null, "below_conduction_band_eV": null}, {"charges": "+1/0", "above_valence_band_eV": null, "below_conduction_band_eV": null}, {"charges": "0/-1", "above_valence_band_eV": 1.34, "below_conduction_band_eV": 1.87, "kind": "hole localised at the defect"}], "formation_energy_with_fermi_level_at_valence_band_top_eV": {"+3": 1.38, "+2": 1.49, "+1": null, "0": 3.22, "-1": 4.56}, "formation_energy_with_fermi_level_in_mid_gap_eV": 2.95, "growth_for_these_energies": {"favours_the_defect": "most", "chemical_potentials_from_elements_at_0_K_eV": {"N": -1.03, "O": -2.42}, "in_equilibrium_with": ["elemental Bi", "N₂ gas at 1000 K and 1 bar", "solid SrO from the Materials Project"]}, "unpaired_electrons": {"+3": 2, "+2": 1, "+1": 0, "0": 1, "-1": 0}, "capture_of_a_carrier": {"charge_before": 0, "captures": "electron", "zero_phonon_line_eV": 1.87, "relaxation_energy_eV": 0.65, "mean_phonon_energy_meV": 38, "huang_rhys_factor": 17.0, "classical_barrier_to_nonradiative_capture_eV": 0.57, "emission_peak_if_radiative_eV": 1.22, "emission_width_at_300_K_eV": 0.47}}, "ground_state": {"method": "r²SCAN", "program": "our DFT code", "energy_above_hull_meV_per_atom": 0, "magnetic_order": "none"}, "notes_on_the_results": {"notes": ["Charges from +3 to −1 were calculated, in a supercell of 54 atoms whose images lie 9.7 Å apart. There, at one mean-value k-point, away from Γ, VASP relaxed 20 defect structures with PBEsol, and then, with r²SCAN, the best at each charge that the defect held. A relaxation stops, often at its first step in the second functional, once it is predicted to gain under 4 meV more in the first or 8 meV in the second, and that gain is counted. One that runs out of steps may have up to 50 meV left. The size correction (after Kumagai and Oba) uses a static permittivity of 8.6 to 10.5 by axis. Of three sites it is on the one that is lowest at a charge of −1, by 0.77 and 0.86 eV in PBEsol. Its other charges were started only there, and on another site its levels may differ.", "Aligned by the mean electrostatic potential, HSE06's valence-band top lies 0.42 eV below r²SCAN's, and its conduction-band bottom 0.13 eV above r²SCAN's, whose gap is 2.66 eV with the supercell's settings. These values leave out spin–orbit coupling, which narrows the ground state's gap by 0.06 eV. Unless it is said below, a deep level stays put while those edges move, so its depth changes by that edge's shift.", "The charges' crossing (+2/−1) lies 1.02 eV above the valence-band top. At the level (0/−1) the hole is localised on a single N (one with 2 Bi and 1 Sr neighbours). Its energy is taken from the orbital that it empties, in the distorted cell with that orbital filled, since r²SCAN would spread it out, and moves with the valence-band top from r²SCAN to HSE06.", "At a charge of −1, it has 2 Bi at 2.12 Å and 1 Sr at 2.67 Å, where O had 2 Bi at 2.12 Å and 1 Sr at 2.76 Å. At a charge of +2, with one unpaired electron and 88% of the atoms' spin on one N and one O, it has 1 O at 1.30 Å and 1 Bi at 2.27 Å, where O had 2 Bi at 2.12 Å and 1 Sr at 2.76 Å (of which 1 Sr is now 3.76 Å away and 1 Bi is now 2.36 Å away), and lies 1.2 Å off the site, and 2 O atoms have moved 0.9 to 1.0 Å towards the defect's site. At a charge of +3, with two unpaired electrons and 77% of the atoms' spin on one N and one O, it has 1 O at 1.24 Å, where O had 2 Bi at 2.12 Å and 1 Sr at 2.76 Å (of which 1 Sr is now 4.05 Å away and 2 Bi are now 2.52 to 2.57 Å away), and lies 1.7 Å off the site, and one O atom has moved 1.1 Å towards the defect's site. At a charge of 0 the defect has the localised hole. 66% of its orbital is on one N, with 17% in all on two O nearby. The N's 2 bonds to Bi, of 2.12 Å, lengthen by 0.06 Å, and its bond to Sr, of 2.67 Å, lengthens by 0.17 Å. The N moves 0.29 Å out of the plane of those three.", "At a charge of 0 the defect can capture an electron from the conduction-band bottom, which frees 1.87 eV. The atoms then move, by 3.0 amu^½ Å in mass-weighted distance, and give 0.65 eV to phonons, so the emission peaks at 1.22 eV. Of that relaxation, 0.25 eV is the correction for the cell's size, mostly for the ions' polarisation beyond it. The motion and its forces are only those within the cell. By the forces that set off that motion, the phonons' mean energy is 38 meV, and so the Huang–Rhys factor is 17. That makes the band 0.37 eV wide at half its height in the cold, and 0.47 eV at 300 K. The two states' parabolas cross 0.57 eV up, which is the classical barrier to capture without light. Any error in HSE06's gap passes into these energies. Stiff modes rule the phonons' mean energy, so the Huang–Rhys factor is a lower bound. In our tests in GaN, this method's emission peaks were 0.15 to 0.9 eV too low.", "That near the valence-band top, and at so high a charge, (+3/+2) may not lie in the gap at all, given the error of the correction for the cell's size.", "The closed shell at a charge of +1 came out unstable beside a stable open one, from whose structure it wasn't started. So a lower form or spin of it may have been missed, and its energy and levels aren't settled.", "These numbers aren't settled, and are only for information. The charges that came out stable are +3, +2, 0 and −1. With the Fermi level at the valence-band top, the formation energy came out at 2.50 eV at a charge of +1. Counted from the valence-band top, the runs put the level (+2/0) at 0.86 eV.", "The size correction reaches 1.7 eV, so the energy at a charge of +3 is less sure. The level (+3/+2) lies inside r²SCAN's own valence band, and would leave the gap if it moved with that edge to HSE06's. Its structure at a charge of +1 isn't described here, and may differ by bonds that are broken or made. Each charge's spin was chosen at a k-point that splits degenerate levels, and in PBEsol unless another came close there, so a higher one may be the true one. Only the nearest neighbours are listed, so longer bonds may be left out. In such a compound of Bi, HSE06's gap may be too wide as well as too narrow, and the levels' depths err with it. The edges' error also passes into the formation energies of charged states, and of those with a shallow or localised carrier.", "The remaining notes are on the crystal's structure and ground state.", "Without spin–orbit coupling, a wide gap in r²SCAN of an oxide of Bi is typically within about 10% of the measured edge of absorption."]}, "run_times": {"this_property": ["Our DFT code, r²SCAN single point (18 atoms, 24 k-points): 19 s on 4 vCPUs (Intel Xeon Platinum 8259CL).", "Our DFT code, HSE06 single point with band energies (18 atoms, 24 k-points, bands at 3 k-points): 1.8 min on 16 vCPUs (AMD EPYC).", "Our DFT code, r²SCAN single point with band energies (18 atoms, 75 k-points, bands at 4 k-points): 19 s on 4 vCPUs (AMD EPYC).", "Our DFT code, r²SCAN DFPT Γ-point phonons, permittivity and Born charges with their ground state (18 atoms, 48 k-points, further k-points of its own for the field's response): 92 s on 16 vCPUs (AMD EPYC).", "pydefect, finite-size charge corrections, 29 runs: 2 to 4 s each on 4 vCPUs, summing to 75 s.", "Its runs, timed or not, include those on the perfect crystal, and any on an element, but not those behind its hull of competing phases."]}}